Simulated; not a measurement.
{"formula": "Sr2RuIrIn4", "space_group": "Amm2", "property": "electric field gradients and quadrupole couplings", "method": {"name": "r²SCAN", "program": "dft", "known_error": "These runs use's own PAW data, which differ from the ground state's."}, "notes": ["The gradients are for atoms at rest. Vzz is the tensor's principal value of largest size. A coupling is the size of eQVzz/h, for the isotope's tabulated quadrupole moment Q (Stone, IAEA, INDC(NDS)-0833, 2021). A site's number counts its element's sites in the structure's order.", "Spin–orbit coupling is left out, which can move the gradients at and beside Ir and In. In our tests it moved some heavy elements' by next to nothing, and Bi's in Bi₂Se₃ by over half."], "caution": "Some of these results are doubtful; see the notes after them.", "structure": {"cell": {"a": 8.019, "b": 4.326, "c": 11.221}, "sites": [["Sr", "2a", 0, 0, 0], ["Sr", "2b", 0.5, 0, 0.1167], ["Ru", "2a", 0, 0, 0.2754], ["Ir", "2b", 0.5, 0, 0.8394], ["In", "4c", 0.1954, 0, 0.7137], ["In", "4c", 0.3024, 0, 0.3995]], "relaxed_in": "r²SCAN", "starting_structure": "a calculated one from the Open Quantum Materials Database"}, "values": {"sites": {"Sr1": {"Vzz_1e21_V_per_m2": -6.11, "asymmetry": 0.89, "isotope": "87Sr", "quadrupole_coupling_size_MHz": 45.1, "highest_NQR_line_MHz": 7.01}, "Sr2": {"Vzz_1e21_V_per_m2": -6.42, "asymmetry": 0.79, "isotope": "87Sr", "quadrupole_coupling_size_MHz": 47.4, "highest_NQR_line_MHz": 7.48}, "Ru": {"Vzz_1e21_V_per_m2": -5.59, "asymmetry": 0.07, "isotope": "101Ru", "quadrupole_coupling_size_MHz": 62.2, "highest_NQR_line_MHz": 18.6}, "Ir": {"Vzz_1e21_V_per_m2": 10.4, "asymmetry": 0.62, "Vzz_axis": "along c", "isotope": "191Ir", "quadrupole_coupling_size_MHz": 205, "highest_NQR_line_MHz": 109}, "In1": {"Vzz_1e21_V_per_m2": 10.0, "asymmetry": 0.02, "isotope": "115In", "quadrupole_coupling_size_MHz": 187, "highest_NQR_line_MHz": 31.1}, "In2": {"Vzz_1e21_V_per_m2": 10.1, "asymmetry": 0.68, "isotope": "115In", "quadrupole_coupling_size_MHz": 188, "highest_NQR_line_MHz": 30.2}}}, "ground_state": {"method": "r²SCAN", "program": "dft", "energy_above_hull_meV_per_atom": 105, "magnetic_order": "none"}, "notes_on_the_results": {"notes": ["By Löwdin's projections in the DFT code, Ir's d orbitals hold 8.29 electrons, and dxy + dx²−y² − (dxz + dyz)/2 − dz² is −0.10, with z along the axis of Vzz. These counts move charge from anions to cations, so they compare only between sites with like neighbours, and to about 0.03 electron. A positive imbalance makes Vzz more positive, but uneven p orbitals, which aren't counted, often outweigh it.", "The gradient at Ir is less sure than the known error says.", "At Sr1, Sr2, Ru, In1 and In2, a coarser mesh of k-points may change the gradient by up to a quarter, or by 0.04 × 10²¹ V/m² where it is small.", "Where the asymmetry is near 1, Vzz's sign and axis say little."]}, "run_times": {"this_property": ["r²SCAN single point with electric field gradients (8 atoms, 2,160 k-points): 2.3 min on 4 vCPUs (Intel Xeon).", "r²SCAN single point with electric field gradients on a coarser k-mesh as a check (8 atoms, 960 k-points): 86 s on 4 vCPUs (Intel Xeon).", "r²SCAN single point (8 atoms, 432 k-points): 74 s on 4 vCPUs (Intel Xeon).", "Together these used 20 vCPU-minutes."]}}